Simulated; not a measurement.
{"formula": "La4PtAu", "space_group": "P2_1/m", "property": "relaxed structure and formation energy", "method": {"name": "r²SCAN", "program": "dft", "known_error": "On alloys and other crystals with few anions or none in our tests, it missed measured formation enthalpies by 0.05 eV per atom and volumes by 1.5% on average. Its competing phases and elements may have used any of our builds. Put on one zero, their energies agreed within 0.13 meV per atom in nine of ten, but about one magnetic run in fifty ended in another state."}, "notes": ["A learned potential took the relaxation's first steps, and DFT finished it. No distortion of lower symmetry was looked for, except any that an order of spins or orbitals brings, so the crystal may be unstable against one.", "The values with spin–orbit coupling rest on a further run, with no atom moved and the spins started along c. All the others leave it out.", "The hull is built from a list of measured and predicted phases of these elements, in the same method. Most of those were relaxed by a learned potential and then loosely by DFT, which in a few left the potential's cell as it was.", "In our tests the cohesive energies of 22 transition metals missed by 0.4 eV per atom on average, and a compound carries its elements' errors in proportion.", "The states at the Fermi level are averaged over about 0.1 eV.", "A label such as La1 counts that element's sites, in the structure's order.", "The formation energy is relative to double hcp La, fcc Pt and fcc Au.", "Our list of phases has no other structure of this formula, so none was compared."], "caution": "Some of these results are doubtful; see the notes after them.", "values": {"formation_energy_eV_per_atom": -0.743, "energy_above_hull_meV_per_atom": 36, "cohesive_energy_eV_per_atom": 4.88, "band_gap_eV": 0.0, "states_at_fermi_level_per_eV_per_atom": 0.97, "unenhanced_sommerfeld_coefficient_mJ_per_K2_per_mol_of_atoms": 2.28, "density_g_per_cm3": 8.31, "volume_Å3_per_atom": 31.57, "magnetic_order": "antiferromagnetic", "kind_of_order_is_decided_in_this_method": true, "net_moment_μB_per_formula_unit": 0.0, "formation_energy_with_spin_orbit_eV_per_atom": -0.744, "band_gap_with_spin_orbit_eV": 0.0, "states_at_fermi_level_with_spin_orbit_per_eV_per_atom": 0.96, "dimensions_of_bonding": 3, "is_polar": false, "nearest_neighbours_Å": {"La–Pt": 2.93, "La–Au": 3.04}, "neighbours": {"La1": "1 Pt at 2.94 Å, 1 Au at 3.04 Å (Pt–La–Au 85°) and 5 La (2 at 3.82, 2 at 3.84 and 1 at 3.91 Å)", "La2": "1 Pt at 2.93 Å, 3 Au (1 at 3.07 and 2 at 3.92 Å) and 7 La (3 at 3.91, 2 at 3.93 and 2 at 4.02 Å)", "La3": "2 Pt at 3.02 and 3.03 Å, 2 Au at 3.13 and 3.14 Å and 9 La at 3.65 to 4.07 Å", "Pt": "6 La at 2.93 to 3.03 Å [trigonal prism]", "Au": "8 La (6 at 3.04 to 3.14 and 2 at 3.92 Å)"}, "lowest_mixture_of_other_formulas": [{"formula": "La7Pt3", "space_group": "P6_3mc", "share_of_atoms": 0.556, "formation_energy_eV_per_atom": -0.844, "structure_is_from": "the Materials Project"}, {"formula": "La2Au", "space_group": "Pnma", "share_of_atoms": 0.333, "formation_energy_eV_per_atom": -0.632, "structure_is_from": "the Materials Project"}, {"formula": "LaAu", "space_group": "Cmcm", "share_of_atoms": 0.111, "formation_energy_eV_per_atom": -0.9, "structure_is_from": "the Materials Project"}], "energy_above_that_mixture_meV_per_atom": 36}, "structure": {"cell": {"a": 6.667, "b": 7.353, "c": 8.121, "beta": 107.91}, "sites": [["La", "2e", 0.0675, 0.25, 0.4012], ["La", "2e", 0.0686, 0.25, 0.8825], ["La", "4f", 0.4945, 0.0018, 0.2596], ["Pt", "2e", 0.7229, 0.25, 0.5554], ["Au", "2e", 0.7192, 0.25, 0.0556]], "relaxed_in": "r²SCAN", "before_relaxation": {"source": "a calculated one from the Alexandria database", "space_group": "P2_1/m", "cell": {"a": 6.581, "b": 7.322, "c": 8.2, "beta": 108.37}, "sites": [["La", "2e", 0.0729, 0.25, 0.4028], ["La", "2e", 0.0744, 0.25, 0.8833], ["La", "4f", 0.4943, 0.0018, 0.2603], ["Pt", "2e", 0.7232, 0.25, 0.5555], ["Au", "2e", 0.7199, 0.25, 0.0557]]}}, "notes_on_the_results": {"notes": ["Only some starts reach its moments, and DFT often gives such a metal moments that the real one lacks, so this one's may not be real."]}, "run_times": {"relaxation_and_ground_state": ["The learned potential PET-MAD, first guess at the structure, which DFT may not use (12 atoms): 14 s on 4 vCPUs (Intel Xeon).", "r²SCAN single point, 2 runs (12 atoms): 24 s (90 k-points, light settings) and 73 s (24 k-points, spin-polarised) on 4 vCPUs (AMD EPYC).", "r²SCAN single point, 21 runs (12 atoms): from 21 s (252 k-points) to 2.0 min (252 k-points, spin-polarised) on 16 vCPUs (AMD EPYC), summing to 17 min.", "r²SCAN relaxation, 2 runs (12 atoms, 120 k-points): 31 s (6 steps) and 2.3 min (spin-polarised, 5 steps) on 16 vCPUs (AMD EPYC).", "r²SCAN single point with band energies (12 atoms, 252 k-points, bands at 201 k-points, spin-polarised): 3.7 min on 16 vCPUs (AMD EPYC).", "r²SCAN single point with density of states (12 atoms, 48 k-points, 384-point k-mesh for the density of states, spin-polarised): 63 s on 16 vCPUs (AMD EPYC).", "r²SCAN+SOC single point with density of states (12 atoms, 48 k-points, 384-point k-mesh for the density of states): 5.2 min on 16 vCPUs (AMD EPYC).", "Together these used 8.0 vCPU-hours."]}}